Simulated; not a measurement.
{"formula": "Ti8IrAl2", "space_group": "Immm", "property": "electric field gradients and quadrupole couplings", "method": {"name": "r²SCAN", "program": "dft", "known_error": "These runs use the DFT code's usual PAW data, as the ground state did."}, "notes": ["The gradients are for atoms at rest. Vzz is the tensor's principal value of largest size. A coupling is the size of eQVzz/h, for the isotope's tabulated quadrupole moment Q (Stone, IAEA, INDC(NDS)-0833, 2021). A site's number counts its element's sites in the structure's order.", "Spin–orbit coupling is left out, which can move the gradients at and beside Ir. In our tests it moved some heavy elements' by next to nothing, and Bi's in Bi₂Se₃ by over half.", "The gradients are those of the magnetic state, whose order, uneven filling of the orbitals or slight distortion can give a site a gradient or an asymmetry that the structure's symmetry forbids. Where it makes a site's atoms differ, the largest is given. An NQR line leaves out the hyperfine field of that order, which would split it.", "The remaining notes are on the crystal's structure and ground state.", "r²SCAN can give a metal moments that are too large, or that the real one lacks, and can choose the wrong order."], "caution": "Some of these results are doubtful; see the notes after them.", "values": {"sites": {"Ti1": {"Vzz_1e21_V_per_m2": -2.28, "asymmetry": 0.9, "isotope": "49Ti", "quadrupole_coupling_size_MHz": 13.6, "highest_NQR_line_MHz": 2.66}, "Ti2": {"Vzz_1e21_V_per_m2": -1.23, "asymmetry": 0.19, "isotope": "49Ti", "quadrupole_coupling_size_MHz": 7.33, "highest_NQR_line_MHz": 1.56}, "Ti3": {"Vzz_1e21_V_per_m2": 4.71, "asymmetry": 0.94, "isotope": "49Ti", "quadrupole_coupling_size_MHz": 28.1, "highest_NQR_line_MHz": 5.45}, "Ir": {"Vzz_1e21_V_per_m2": 27.8, "asymmetry": 0.34, "Vzz_axis": "along c", "isotope": "191Ir", "quadrupole_coupling_size_MHz": 549, "highest_NQR_line_MHz": 280}, "Al": {"Vzz_1e21_V_per_m2": -1.1, "asymmetry": 0.89, "isotope": "27Al", "quadrupole_coupling_size_MHz": 3.91, "highest_NQR_line_MHz": 1.05}}}, "structure": {"cell": {"a": 4.516, "b": 6.167, "c": 13.308}, "sites": [["Ti", "4g", 0, 0.2691, 0], ["Ti", "4i", 0, 0, 0.1737], ["Ti", "8l", 0, 0.2306, 0.3614], ["Ir", "2b", 0, 0.5, 0.5], ["Al", "4j", 0.5, 0, 0.3121]], "relaxed_in": "r²SCAN", "starting_structure": "a calculated one from the Alexandria database"}, "ground_state": {"method": "r²SCAN", "program": "dft", "energy_above_hull_meV_per_atom": 77, "magnetic_order": "antiferromagnetic"}, "notes_on_the_results": {"notes": ["By Löwdin's projections in the DFT code, Ir's d orbitals hold 7.92 electrons, and dxy + dx²−y² − (dxz + dyz)/2 − dz² is +0.04, with z along the axis of Vzz. These counts move charge from anions to cations, so they compare only between sites with like neighbours, and to about 0.03 electron. A positive imbalance makes Vzz more positive, but uneven p orbitals, which aren't counted, often outweigh it.", "The gradient at Ir is less sure than the known error says.", "At Ti1, Ti2, Ti3 and Al, a coarser mesh of k-points may change the gradient by up to a quarter, or by 0.04 × 10²¹ V/m² where it is small.", "Where the asymmetry is near 1, Vzz's sign and axis say little."]}, "run_times": {"this_property": ["r²SCAN single point with electric field gradients (22 atoms, 528 k-points, spin-polarised): 3.9 min on 16 vCPUs (Intel Xeon).", "r²SCAN single point with electric field gradients on a coarser k-mesh as a check (22 atoms, 252 k-points, spin-polarised): 2.2 min on 16 vCPUs (Intel Xeon).", "r²SCAN single point (22 atoms, 240 k-points, spin-polarised): 3.1 min on 16 vCPUs (Intel Xeon).", "Together these used 2.4 vCPU-hours."]}}